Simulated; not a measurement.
{"formula": "LiTaFeGe", "space_group": "F-43m", "property": "refractive index and optical absorption", "method": {"name": "r²SCAN by independent particles, moved to HSE06's gap, without excitons, local fields, phonons or spin–orbit coupling", "program": "dft", "known_error": "In our tests on 54 crystals with direct gaps over 1.2 eV, it missed the refractive index measured below the gap by 3% on average, while Abbe numbers were about a quarter too high, and absorption near the edge was often only half the measured."}, "notes": ["The onsets share the error of HSE06's gap. In our tests on eight compounds of Cr, Fe, Co or Ni without moments, HSE06's gap was always wider than the measured one, by 0.5 to 2.3 eV, about as much as it lay above plain r²SCAN's.", "The remaining notes are on the crystal's structure and ground state.", "r²SCAN puts the magnetic metals Cr, Fe and Co too low in energy beside many of their compounds, so one that has been made can seem unstable, most of all where that element is among its competing phases.", "In an intermetallic compound, boride, carbide or silicide of a transition metal, the gap in r²SCAN can be too wide as well as too narrow."], "caution": "Some of these results are doubtful; see the notes after them.", "structure": {"cell": {"a": 5.856}, "sites": [["Li", "4a", 0, 0, 0], ["Ta", "4c", 0.25, 0.25, 0.25], ["Fe", "4b", 0.5, 0.5, 0.5], ["Ge", "4d", 0.75, 0.75, 0.75]], "relaxed_in": "r²SCAN", "starting_structure": "a calculated one from the Open Quantum Materials Database"}, "values": {"refractive_index_at_long_wavelengths": 4.43, "electronic_permittivity": 19.6, "refractive_index_at_589_nm": 5.86, "abbe_number": null, "onset_of_direct_absorption_at_1_per_μm_eV": 2.28, "onset_above_band_gap_eV": 0.69, "onset_of_direct_absorption_at_10_per_μm_eV": 2.34, "direct_absorption_at_589_nm_per_μm": 0, "efficiency_of_an_ideal_solar_cell_0.5_μm_thick_by_direct_absorption_percent": 10.8}, "ground_state": {"method": "r²SCAN", "program": "dft", "energy_above_hull_meV_per_atom": 138, "magnetic_order": "none"}, "notes_on_the_results": {"notes": ["Every transition is moved up by 0.41 eV, which makes the least direct gap 2.28 eV, as in HSE06. The band gap in HSE06 is 1.59 eV, and without phonons nothing is absorbed between the two.", "The transition across r²SCAN's least direct gap, at W, is allowed: its Kane energy 2|p|²/m is 1.25 eV, as a mean over polarisations.", "Up to 9 eV, the mean ε₂, smoothed by 0.1 eV, has peaks of 48 at 2.9 eV, 17 at 6.2 eV and 8.2 at 8.5 eV.", "The index rises by 1.5944 from 656 to 486 nm, for an Abbe number of 3.1, which doesn't count, since the crystal absorbs at or near those wavelengths.", "Sunlight (AM1.5G) offers 25.8 mA/cm² above the band gap of 1.59 eV, of which a film 500 nm thick on a mirror, with no reflection at its front, absorbs 9.3 by direct transitions. With only the radiative loss of a perfect absorber with that gap, a film's efficiency would be 10.8%. With so indirect a gap a real film also absorbs with a phonon's help, as silicon does, and could be far more efficient.", "Spin–orbit coupling, which is left out, narrows the least direct gap by 0.10 eV, and may move the onsets by as much."]}, "run_times": {"this_property": ["HSE06 single point with band energies (4 atoms, 7×7×7 k-mesh, bands at 4 k-points): 14 s on 16 vCPUs (Intel Xeon).", "r²SCAN single point with independent-particle optics (4 atoms, 7×7×7 k-mesh, 46 bands, k·p interpolation between the k-points): 16 s on 4 vCPUs (Intel Xeon).", "r²SCAN single point with independent-particle optics (4 atoms, 7×7×7 k-mesh, 1 k-point for the optics, 17 empty bands): 8 s on 4 vCPUs (Intel Xeon).", "Together these used 5.3 vCPU-minutes."]}}